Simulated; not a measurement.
{"step": "Ta(CH3O)4(NH3)* → Ta(CH3O)4* + NH3*", "face": "ε-TaN(10-11)", "about": "Part of a network of reactions for the thermal atomic layer deposition of TaN on itself. The slab was cut from the crystal at rev-vdW-DF2's lattice (a = 5.210, c = 2.913 Å), and is 9.2 Å thick, with its lowest 58% of atoms held and N outermost. In rev-vdW-DF2 it had the lowest surface energy of 12 endings with the film's own formula, of 4 low-index faces that aren't polar, each in its smallest cell. In rev-vdW-DF2's tests of this slab with Cl, CO and an adatom, a finer k-mesh than the energies' moved an energy of adsorption by up to 0.02 eV (0.7%), a wider cell (where the site was the same) by 0.006 eV (0.3%), and more held layers by 0.03 eV (1.1%), where the percentages are of those energies' mean size. Vibrations are taken on a rigid slab, so by the reduced mass the stretch of a bond to one of its N, other than H's, can be a quarter or more too low. The film is taken to be this form of the crystal, though it may grow in another, or be amorphous.", "method": "Plane-wave PAW DFT in our DFT code. rev-vdW-DF2 made the structures and vibrations, from starts that learned potentials proposed, and r²SCAN+rVV10, optB88-vdW and RPBE are single points on those structures. optB88-vdW is close kin to rev-vdW-DF2, so their agreement shows little, and RPBE has no dispersion, so it binds large fragments too weakly. A star marks what is adsorbed. Each fragment is alone in its cell on a clean face, where a film that grows is crowded and rough. Energies are electronic, with no zero-point energy unless they say so. The slab is Ta84N84, with its lowest 98 atoms held, in a cell of 1.96 nm² by 27.5 Å, with a dipole correction. Its k-mesh is 2×2 shifted for structures and 2×2 shifted for energies, which are extrapolated from a Gaussian smearing of 0.2 eV. Each energy had a search for lower electronic states. rev-vdW-DF2's also tested for a magnet, and the other methods have spin only where it found one. Wavenumbers are with the slab held still, so by the reduced mass the stretch of a bond to one of its atoms is too low, by up to about half where that atom is much the lighter. Reactants and products are each at their lowest found, and apart, from runs that aren't among those timed here. Atoms count as bonded within 1.22 times the sum of their covalent radii plus 0.1 Å, and hollows of different stacking aren't told apart.", "search": "The learned potential PET-MAD began 18 scans and 40 guesses with the bonds half made, and refined the lowest, which it also tried at 24 other places. Another learned potential climbed from 32 copies of the lowest tops. DFT tried 3 of the lowest paths, and a lower one may exist. Moves between sites and conformers are taken to be faster than the step. One calculator jumped between all these structures, which is the likely cause of any warning on its trajectory's energy.", "known_errors": ["Against 15 barriers of small molecules on Ru, Rh, Ir and NiAl, derived from measurements (three are those of functionals that match molecular beams, one of them RPBE), the mean absolute error was 0.41 eV (46% of the mean size) in rev-vdW-DF2, 0.50 (55%) in r²SCAN+rVV10, 0.35 (39%) in optB88-vdW and 0.16 (18%) in RPBE. On average rev-vdW-DF2 put the 7 from the gas 0.56 eV (77%) too low, the 5 splittings on the surface 0.29 eV (31%) too low and the 3 recombinations 0.28 eV (22%) too high. In rev-vdW-DF2, 29 differences between them of over 0.2 eV (0.87 on average) were 58% off, and 86% had the right sign. So rev-vdW-DF2 missed our pass mark (0.2 eV and 25%, with differences under 50% off and 85% right in sign). RPBE met it. Trends between faces are barely tested. No measured case had a halogen, a precursor or a large ligand, or was on Mo or a silicide.", "In all 26 whole reactions that were checked against tabulated enthalpies (of metal halides, carbonyls and RuO₄), all four methods put the way from the gaseous precursor to the film too far uphill, by a mean 1.6 to 1.9 eV a molecule (47% to 57% of the mean size). Their spread doesn't show this error, and how it's shared among the steps is unknown.", "A random 162 steps were searched again on PET-MAD alone, about three times as hard and from another seed. In rev-vdW-DF2 its top was over 0.1 eV lower (about 14% of a typical barrier) in 24, and that much higher in 11. Only 10 of the lower ones were converged saddles that lead to the products, and those were at most 0.5 eV lower.", "As a test of the program alone, VASP made r²SCAN+rVV10 single points on the same structures for 1099 steps of smaller fragments without spin. Its barriers differed from our DFT code's by a mean 0.004 eV (0.6% of their mean size), and by at most 0.03."], "outcome": "The top is a saddle that was converged on DFT's forces, with a negative curvature along its mode. DFT relaxations from its two sides gave the structures before and after it. Those could stop at 0.05 eV/Å, so either may be a shelf and no true minimum.", "top_above_the_reactants_eV": {"rev-vdW-DF2": 0.66, "r²SCAN+rVV10": 0.69, "optB88-vdW": 0.64, "RPBE": 0.51, "range": "0.18 eV, 29% of their mean size (0.05 eV without RPBE)"}, "reaction_energy_eV": {"rev-vdW-DF2": -0.99, "r²SCAN+rVV10": -1.02, "optB88-vdW": -1.0, "RPBE": -1.07, "range": "0.08 eV, 8% of their mean size (0.03 eV without RPBE)", "signs": "agree"}, "rates": {"about": "By transition-state theory, at kT/h over the highest in free energy of the top and the two sides, with no tunnelling, diffusion or count of equivalent paths. Where two fragments meet, a constant is per site, and is to be multiplied by both coverages. The adsorbate's atoms vibrate harmonically on a rigid slab, with imaginary modes and those under 50 cm⁻¹ raised to that, which understates the entropy of what is loosely bound.", "°C": [200, 300, 400], "forward": {"rev-vdW-DF2_zero_point_change_to_the_top_eV": -0.09, "rev-vdW-DF2_prefactor_over_the_top_at_300_°C_per_s": "8.1e+13", "log10_rate_constant_per_s": {"rev-vdW-DF2": [7.6, 8.8, 9.7], "r²SCAN+rVV10": [7.3, 8.6, 9.4], "optB88-vdW": [7.9, 9.1, 9.9], "RPBE": [9.3, 10.2, 10.8], "range": [2.0, 1.6, 1.4], "range_without_RPBE": [0.6, 0.5, 0.5]}}, "backward": {"rev-vdW-DF2_zero_point_change_to_the_top_eV": -0.04, "rev-vdW-DF2_prefactor_over_the_top_at_300_°C_per_s": "3.8e+12", "log10_rate_constant_per_s": {"rev-vdW-DF2": [-4.6, -1.6, 0.6], "r²SCAN+rVV10": [-5.3, -2.1, 0.1], "optB88-vdW": [-4.4, -1.4, 0.7], "RPBE": [-3.9, -1.0, 1.1], "range": [1.4, 1.1, 1.0], "range_without_RPBE": [0.9, 0.7, 0.6]}}}, "in_rev-vdW-DF2": {"apart": {"Ta(CH3O)4(NH3)*": "Ta to 1 N and 4 Ta; O to 1 Ta (×3)", "Ta(CH3O)4*": "Ta to 1 N and 4 Ta; O to 1 Ta (×3)", "NH3*": "N to 1 Ta"}, "along_the_path": {"before": {"eV_against_the_top_on_the_structures_mesh": -0.6, "parting_Ta1–N22_Å": 2.28, "bonded": "Ta to 1 N and 4 Ta; O to 1 Ta (×3)"}, "top": {"eV_against_the_top_on_the_structures_mesh": 0.0, "parting_Ta1–N22_Å": 3.16, "bonded": "Ta to 1 N and 4 Ta; O to 1 Ta (×3)"}, "after": {"eV_against_the_top_on_the_structures_mesh": -0.73, "parting_Ta1–N22_Å": 4.03, "bonded": "Ta to 1 N and 4 Ta; O to 1 Ta (×3); N to 1 Ta"}}, "at_the_top": {"bonds_to_the_slab_Å": {"Ta1–N(s)": [2.16], "Ta1–Ta(s)": [2.85, 3.0, 3.31, 3.35], "O6–Ta(s)": [2.11], "O16–Ta(s)": [2.14], "O21–Ta(s)": [2.08]}, "own_bonds_Å": {"Ta1–O6": 2.14, "C2–O6": 1.44, "Ta1–O11": 1.93, "C7–O11": 1.42, "Ta1–O16": 2.04, "C12–O16": 1.44, "Ta1–O21": 2.14, "C17–O21": 1.43}, "bader_charge_e": -0.39, "bader_charges_e": {"Ta1": 2.06, "C2": 0.46, "O6": -1.18, "C7": 0.51, "O11": -1.12, "C12": 0.47, "O16": -1.15, "C17": 0.47, "O21": -1.16, "N22": -1.03}, "work_function_eV": {"clean": 4.27, "with_it": 3.41}, "d_band_centre_of_the_bonded_atoms_when_clean_eV": 0.9, "largest_move_of_a_slab_atom_Å": 0.22, "wavenumbers_cm-1": "123i 39 68 76 81 93 107 124 131 135 144 150 159 172 175 191 209 216 228 241 245 252 287 315 323 328 344 372 387 419 442 498 515 967 989 1005 1018 1056 1116 1124 1126 1129 1134 1144 1151 1157 1410 1411 1413 1415 1418 1426 1430 1431 1435 1439 1445 1446 1576 1589 2906 2912 2924 2927 2967 2986 2989 3001 3003 3007 3009 3031 3271 3385 3455", "structure_Å": "Ta1 0.00 0.00 1.39; C2 -2.05 2.09 2.71; H3 -1.55 1.69 3.60; H4 -1.75 3.14 2.55; H5 -3.15 2.04 2.84; O6 -1.68 1.32 1.56; C7 2.00 -0.09 3.79; H8 2.83 0.63 3.64; H9 1.77 -0.14 4.87; H10 2.34 -1.08 3.44; O11 0.86 0.33 3.08; C12 -2.54 -1.30 2.43; H13 -3.41 -0.65 2.24; H14 -2.88 -2.33 2.55; H15 -2.02 -0.98 3.35; O16 -1.63 -1.24 1.32; C17 0.39 -3.01 2.34; H18 1.18 -3.78 2.42; H19 -0.49 -3.47 1.87; H20 0.13 -2.64 3.34; O21 0.90 -1.93 1.55; N22 1.10 2.89 2.06; H23 1.20 3.89 1.84; H24 1.91 2.40 1.66; H25 1.13 2.77 3.07; Ta(s) 0.46 0.85 -1.30; Ta(s) -1.95 -1.58 -0.76; Ta(s) -2.14 1.82 -0.44; Ta(s) 1.34 -1.92 -0.48; N(s) 1.78 0.05 0.17"}}, "notes": ["Whatever has over nine atoms other than H is in a wider cell than the rest. Each energy is taken against its own cell's clean slab."], "run_times": ["a search for a fragment's poses with the learned potential PET-MAD (193 atoms): 1,954 s on 16 vCPUs (AMD EPYC).", "a search for a step's saddles with the learned potential PET-MAD (193 atoms): 4,565 s on 16 vCPUs (AMD EPYC).", "rev-vdW-DF2 search for a saddle and its ends in our DFT code, with the learned potential PET-MAD choosing the steps, 2 runs (193 atoms): 2,709 to 7,341 s each on 16 vCPUs (AMD EPYC).", "rev-vdW-DF2 relaxation of a slab in our DFT code (168 atoms): 202 s on 16 vCPUs (Intel Xeon).", "a run of our DFT code that needed more memory, 2 runs (168 to 193 atoms): 312 to 551 s each on 16 vCPUs (AMD EPYC).", "rev-vdW-DF2 single point on a slab in our DFT code, with a search for lower electronic states, 2 runs (168 to 193 atoms): 822 to 890 s each on 32 vCPUs (AMD EPYC, Intel Xeon).", "r²SCAN+rVV10 single point on a slab in our DFT code, with a search for lower electronic states, 2 runs (168 to 193 atoms): 491 to 1,000 s each on 16 vCPUs (AMD EPYC, Intel Xeon).", "optB88-vdW single point on a slab in our DFT code, with a search for lower electronic states, 2 runs (168 to 193 atoms): 216 to 496 s each on 16 vCPUs (AMD EPYC, Intel Xeon).", "RPBE single point on a slab in our DFT code, with a search for lower electronic states, 2 runs (168 to 193 atoms): 431 to 491 s each on 16 vCPUs (Intel Xeon).", "rev-vdW-DF2 single point on a slab in our DFT code, with a search for lower electronic states (168 atoms): 192 s on 16 vCPUs (AMD EPYC).", "searches for saddles and their ends with a learned potential, and not DFT (193 atoms): 69 s on one shared H100.", "rev-vdW-DF2 force constants of an adsorbate by finite differences in our DFT code, 5 runs (193 atoms): 3,033 to 13,658 s each on 16 vCPUs (AMD EPYC, Intel Xeon)."]}